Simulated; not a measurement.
{"material": "amorphous Zn₆₂In₁₇Ge₁₅Ga₆ oxide", "nominal_atomic_percent": {"Ga": 2.65, "Ge": 6.62, "In": 7.51, "O": 55.85, "Zn": 27.37}, "how_its_cells_were_made": "The learned potential PET-MAD-S 1.6 cooled 6 melts of about 99 atoms (starting temperature 2400 to 3000 K) at 53 to 67 K/ps, with its pressure corrected to DFT's, to 45% of their starting temperature, and then to 300 K in a few ps. VASP, in r²SCAN+rVV10 without spin, then relaxed each glass's atoms and volume at 0 K. Springs kept the hot anions from pairing. So fast a quench leaves more disorder than a real glass has, and the composition may really crystallise or unmix.", "cell": "Number 2 of 6. One cell's values scatter about the glass's.", "atoms_in_the_cell": {"Ga": 2, "Ge": 6, "In": 8, "O": 54, "Zn": 27}, "structure": {"method": "A learned potential's quench, last relaxed in r²SCAN+rVV10 by our DFT code.", "cubic_cell_side_angstrom": 10.675, "positions_angstrom": {"Ga": [[0.15, 10.16, 0.92], [9.14, 9.86, 3.78]], "Ge": [[2.27, 5.45, 8.31], [0.9, 5.43, 3.06], [3.62, 8.98, 5.37], [7.65, 5.89, 6.46], [9.56, 3.04, 4.03], [2.51, 1.35, 10.48]], "In": [[1.14, 2.51, 7.64], [7.49, 10.04, 9.3], [3.4, 3.9, 1.82], [7.73, 2.52, 7.52], [2.17, 7.46, 0.4], [4.18, 6.65, 2.88], [7.18, 4.33, 1.57], [10.32, 5.2, 0.33]], "O": [[4.15, 8.04, 10.4], [7.5, 0.62, 6.58], [5.97, 3.34, 8.47], [1.88, 2.62, 5.64], [10.61, 1.61, 3.79], [9.77, 2.12, 7.93], [8.47, 2.8, 5.35], [6.44, 2.36, 1.21], [4.97, 10.4, 2.14], [5.08, 9.9, 5.07], [1.75, 0.53, 1.3], [4.41, 4.44, 5.9], [3.33, 0.14, 9.59], [6.39, 6.81, 7.21], [1.49, 5.46, 6.74], [3.21, 2.09, 3.07], [6.51, 5.58, 10.59], [8.4, 5.99, 1.98], [7.92, 8.55, 4.39], [1.02, 3.94, 1.83], [8.9, 3.83, 10.47], [9.97, 10.05, 5.41], [5.29, 4.7, 2.68], [5.91, 7.73, 2.56], [7.24, 8.96, 0.34], [2.7, 3.75, 8.4], [9.11, 6.89, 6.47], [0.61, 6.48, 1.63], [10.51, 4.53, 4.28], [7.52, 1.4, 9.42], [3.92, 7.3, 4.95], [2.35, 9.89, 4.43], [8.65, 3.08, 2.55], [8.23, 4.59, 7.48], [7.73, 0.26, 3.22], [4.13, 1.34, 6.83], [5.83, 9.57, 8.23], [0.7, 6.84, 4.21], [3.48, 5.77, 0.92], [3.79, 2.47, 0.31], [3.18, 8.94, 7.06], [2.63, 5.14, 3.52], [10.46, 9.45, 2.58], [7.18, 5.46, 4.82], [2.78, 8.27, 2.28], [9.11, 9.33, 8.13], [0.71, 8.87, 10.42], [1.11, 0.46, 7.14], [1.06, 2.06, 9.8], [1.23, 6.07, 9.59], [9.46, 0.57, 0.5], [9.11, 6.58, 9.88], [3.81, 6.3, 8.33], [5.61, 2.19, 4.33]], "Zn": [[9.59, 2.06, 9.92], [7.82, 5.09, 9.27], [1.18, 8.44, 3.44], [5.18, 1.61, 2.49], [5.64, 0.1, 6.79], [9.81, 0.26, 7.24], [7.28, 1.34, 4.78], [3.11, 10.23, 2.5], [10.06, 8.07, 9.26], [8.6, 8.76, 6.27], [4.78, 6.12, 10.15], [6.22, 9.47, 3.53], [7.75, 7.17, 0.56], [5.83, 2.31, 10.07], [8.12, 1.36, 1.63], [1.28, 2.11, 2.54], [7.56, 6.87, 3.47], [4.36, 8.47, 8.57], [10.64, 6.09, 5.79], [5.78, 4.11, 4.5], [5.39, 8.95, 0.91], [4.39, 3.2, 7.47], [0.97, 0.59, 5.19], [2.88, 0.08, 7.75], [2.51, 4.43, 5.35], [3.71, 1.9, 5.0], [4.71, 6.28, 6.49]]}}, "density": {"method": "The volume that VASP's r²SCAN+rVV10 gave after the learned potential's quench.", "known_error": "It was 4% from the measured density (root mean square) in 45 oxide glasses and dense films.", "g_per_cm3": 5.63}, "thermal_conductivity": {"method": "Calculated by the harmonic theory of Allen and Feldman, in r²SCAN+rVV10 without spin, by our plane-wave PAW DFT code. That relaxed the cell's atoms again at its volume, to 0.003 eV/Å, and found its force constants by perturbation theory, at 500 eV and Γ. They were interpolated to 4×4×4 wavevectors, with the long-ranged forces of the Born charges. A mode's diffusivity sums its couplings to the others by the heat flux, and we gave that sum's delta function a Gaussian's standard deviation of 1 meV, which is four spacings of the lower half of the modes. The modes have Bose–Einstein statistics, and the structure is frozen at every temperature. Anharmonicity, the long free paths of sound waves, any electrons' heat and a film's interfaces are left out.", "known_error": "It usually reads low, and it failed its check on films. For about 55 bulk oxide glasses at room temperature, it gave a median 0.8 of the measured value, and 0.65 to 1.1 for eight in ten. About a quarter of those were measured as diffusivities, which we multiplied by our own heat capacities. For 19 oxide and nitride films the median was 0.8 too, but that range was 0.5 to 1.6, and it predicted the changes between one laboratory's films no better than assuming none. In–Zn and In–Ga–Zn oxides read 0.45 to 0.75, and no oxide of Hf or Zr could be checked. Other temperatures are nearly unchecked, and the cold values can be much lower still, as Si₃N₄'s was at 100 K.", "at_300_k_w_per_m_k": 0.697, "along_x_y_and_z_at_300_k_w_per_m_k": [0.655, 0.703, 0.734], "by_temperature_w_per_m_k": {"100 K": 0.427, "150 K": 0.54, "200 K": 0.614, "250 K": 0.663, "300 K": 0.697, "400 K": 0.738, "500 K": 0.76, "600 K": 0.773}}, "dielectric_response": {"method": "Perturbation theory in r²SCAN+rVV10 by our DFT code, on a shifted 2×2×2 mesh, with the ions' part from the harmonic modes at Γ. One soft mode can dominate that part in a cell.", "known_error": "These weren't themselves checked against measurements. In 356 oxide cells both constants were a median 2% above those of a method in VASP, whose static constant erred by about 25% against measured oxides. That one was 1.6 to 1.8 times too high for five of nine films with much La or Zr, and only 0.4 to 0.6 of the four highest measured constants, those of Nb₂O₅, SrTa₂O₆, LaLuO₃ and a bismuth borate.", "electronic_dielectric_constant": 4.0, "static_dielectric_constant": 13.1, "mean_born_charges_e": {"Ga": 2.85, "Ge": 3.27, "In": 3.18, "O": -2.0, "Zn": 2.12}}, "run_times": ["r²SCAN+rVV10 relaxation, perturbation theory with a field and Allen–Feldman sums in our DFT code (97 atoms): 672 s on 16 vCPUs (AMD EPYC)."]}